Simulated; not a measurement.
{"formula": "Nb4VW3", "space_group": "Pmmn", "property": "Bader charges", "method": {"name": "r²SCAN, with Bader's analysis of the density", "program": "our DFT code", "known_error": "In our tests on over 100 crystals, our DFT code's and VASP's mean charges of an element differed by 0.01 e in the median, and by about 0.3 e at most, in perchlorates, where our DFT code's match a calculation with all the electrons."}, "notes": ["Sites are numbered by element in the order of the structure's list, and are given only where an element's atoms differ by 0.05 e or more.", "A Bader charge is not an oxidation state: in a salt it's usually smaller, and in an alloy it also counts how the atoms share the space.", "Our own script averages the atoms' charges, and gives any maximum of the density on a bond between two like atoms of a non-metal or metalloid to those atoms.", "Electrons between the atoms, as in an electride, count as an atom's unless the density has a maximum there.", "The values leave out spin–orbit coupling."], "caution": "The crystal's structure or ground state is in some doubt; see the notes after the results.", "structure": {"origin_choice": 2, "cell": {"a": 4.528, "b": 9.029, "c": 6.476}, "sites": [["Nb", "2a", 0.25, 0.25, 0.1325], ["Nb", "2b", 0.25, 0.75, 0.1336], ["Nb", "4e", 0.25, 0.0007, 0.8691], ["V", "2a", 0.25, 0.25, 0.6146], ["W", "2b", 0.25, 0.75, 0.6185], ["W", "4e", 0.25, 0.5012, 0.3824]], "relaxed_in": "r²SCAN", "starting_structure": "a calculated one from the Alexandria database"}, "values": {"mean_charges_e": {"Nb": 0.29, "V": 0.63, "W": -0.6}, "charges_of_unlike_sites_e": {"Nb1": 0.31, "Nb2": 0.24, "Nb3": 0.31}, "mean_basin_volumes_Å3": {"Nb": 16.1, "V": 11.6, "W": 18.8}}, "ground_state": {"method": "r²SCAN", "program": "our DFT code", "energy_above_hull_meV_per_atom": 44, "magnetic_order": "antiferromagnetic", "kind_of_order_is_decided_in_this_method": false}, "notes_on_the_results": {"notes": ["The remaining notes are on the crystal's structure and ground state.", "The magnetic order is undecided, since the lowest states are too close to rank with confidence. DFT often gives a metal weak moments that the real one lacks, so this one's may not be real."]}, "run_times": {"this_property": ["Our DFT code, r²SCAN single point with Bader charges (32 atoms, 168 k-points, spin-polarised): 2.5 min on 16 vCPUs (Intel Xeon)."]}}